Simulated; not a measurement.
{"formula": "MnCoAs", "space_group": "Pnma", "property": "surface energy and work function", "of": {"face": "(1 0 1)", "termination": "MnAs, with Mn at 0.27 Å beneath it as cut"}, "method": {"name": "r²SCAN on a slab", "program": "dft"}, "notes": ["The cut breaks 17.5 Mn–As (2.55 to 2.61 Å), 17.5 Mn–Co (2.90 to 2.95 Å), 11.7 Mn–Mn (3.05 Å) and 5.8 Co–As (2.31 Å) bonds per nm², for the two new faces together.", "The slab is bare and stoichiometric. A learned potential (PET-OMat) chose its cut and starting positions, from which r²SCAN relaxed it.", "The remaining notes are on the crystal's structure and ground state.", "A real form can lie above another if it is made at high pressure or temperature. DFT can also misrank two forms, as r²SCAN puts rutile above anatase, and hcp Co above bcc.", "r²SCAN puts the magnetic metals Cr, Fe and Co too low in energy beside many of their compounds, so one that has been made can seem unstable, most of all where that element is among its competing phases.", "r²SCAN can give a metal moments that are too large, or that the real one lacks, and can choose the wrong order.", "r²SCAN's large moments on Mn made several metals' volumes over 5% too large in our tests."], "caution": "Some of these results are doubtful; see the notes after them.", "values": {"surface_energy_J_per_m2": null, "work_function_eV": null}, "structure": {"cell": {"a": 6.278, "b": 3.668, "c": 6.921}, "sites": [["Mn", "4c", 0.0274, 0.25, 0.1745], ["Co", "4c", 0.1374, 0.25, 0.5628], ["As", "4c", 0.264, 0.25, 0.8757]], "relaxed_in": "r²SCAN", "starting_structure": "a calculated one from the Materials Project", "slab": {"atoms": 36, "thickness_A": 14.0, "surface_cell": {"a": 3.67, "b": 9.34, "gamma": 90.0}}}, "ground_state": {"method": "r²SCAN", "program": "dft", "energy_above_hull_meV_per_atom": 37, "magnetic_order": "ferrimagnetic"}, "notes_on_the_results": {"notes": ["The slab, or the cell that it's set against, may not have kept the crystal's state of spins and orbitals. So its figures are unreliable, and none is given as a value.", "The remaining notes are on the crystal's structure and ground state.", "The crystal lies 37 meV per atom above another structure of this formula, one built by analogy in space group P4/nmm."], "on_the_method": {"known_error": "None applies, since it gives no value."}}, "run_times": {"this_property": ["The learned potential PET-OMat, first guess at the structure, which DFT may not use (12 atoms): 11 s on 4 vCPUs (AMD EPYC).", "The learned potential PET-OMat, screening and relaxations of candidate slabs, 4 runs (at most 96 atoms): from 62 s (1 face) to 2.9 min (13 faces) on 16 vCPUs, summing to 6.4 min.", "r²SCAN relaxation in a fixed cell, 3 runs (spin-polarised, cell with vacuum): from 1.8 min (36 atoms, 40 k-points, 6 steps) to 3.5 min (24 atoms, 60 k-points, 6 steps) on 16 vCPUs, summing to 8.0 min.", "r²SCAN single point, 4 runs (spin-polarised): from 67 s (12 atoms, 1,350 k-points) to 3.5 min (36 atoms, 90 k-points, cell with vacuum) on 16 vCPUs (Intel Xeon), summing to 8.6 min.", "r²SCAN single point, 2 runs (12 atoms, spin-polarised): 1.8 min (1,320 k-points) and 2.8 min (1,260 k-points) on 4 vCPUs.", "Together these used 6.5 vCPU-hours.", "These runs were for 3 cuts of its faces together."]}}